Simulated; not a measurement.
{"property": "binding of a point defect to a dislocation", "host": "GaAs", "host_structure": "zinc-blende", "dislocation": "perfect screw dislocation", "burgers_vector": "1/2⟨110⟩, 4.01 Å long", "line": "⟨110⟩", "form": "glide set, reconstructed with a double period, which in r²SCAN lies 0.04 eV/Å above the lowest form found", "defect": "interstitial Li", "series": ["Interstitials at the perfect screw dislocation (glide set) in GaAs, by defect", "Interstitial Li at the dislocations of GaAs, by dislocation"], "definition": "The defect's energy in the perfect crystal less that at its best place found at the core, each over the same cell without it, so that a positive value means attraction. The defect is defined by the atoms added and removed, and may take any shape. The main value has the Fermi level at the middle of each method's own gap, and on each side the charge that HSE06 makes stable there, among those found. The cores' own bands keep their filling.", "cell": "A periodic cell of 576 atoms, 16.0 Å long along the line, has two straight dislocations of opposite sign. Each lies 20 Å from the nearest other, and the cell was strained to cancel its mean stress, except along the line. They were begun undissociated, and the cell is too small for widely split partials. One dislocation takes the defect.", "method": "Plane-wave PAW DFT in our DFT code, at 0 K, with no vibrations or spin–orbit coupling. Every run has a cutoff of 330 eV (the middle of its fade, and below the program's default for many elements), with our DFT code's larger frozen core for As, and Gaussian smearing of 0.01 eV. r²SCAN relaxed the structures, at its own lattice. The values in HSE06 and a dielectric-dependent r²SCAN hybrid (8.6% exact exchange, which is 1/ε∞ in r²SCAN) are single points on those. Each supercell's energy follows our DFT code's search for lower electronic states, magnetic ones included. The reference is a perfect supercell of 576 atoms with the same length along the line. Forces are under 0.02 eV/Å, at the k-point (¼, ¼, ¼). Charged cells have Kumagai and Oba's correction, with r²SCAN's static permittivity (a mean of 13.7), and the two cells are aligned by the potential at the atoms farthest from the cores. A charge counts only where our own test finds its carriers bound to the defect, and not spread through the cell or along a core. A carrier that only a hybrid's own relaxation would trap is missed.", "search": "At the core the learned potential PET-MAD made 96 relaxations, from unlike hollows and other places and from random leaps. At each charge of the main search another learned potential relaxed 76 starts. In 136 more in all, the interstitial had changed places with a near atom. DFT relaxed 12 structures: the lowest of those, and at other charges its own lowest and some with a bond opened. The perfect crystal was searched likewise, with 6 in DFT.", "known_errors": "This kind of calculation missed its small check against measurements. In Si, r²SCAN binds neutral O 44% and neutral B 90% more strongly than measured, and neutral Au 53% more weakly, though measurements average over sites. A weaker check of sites, mostly against images of nitride alloys, passed with 9 of 10: in eight cases in GaN, AlN and diamond (four from one experiment) r²SCAN puts the solute on the observed side of the core, as its size alone would, and in GaN it picks the dislocation that gathers more Al, but not the one that gathers more Mg. Binding energies in other hosts, and the charge levels, are unchecked. In 15 repeats, a cell with 1.8 times the atoms changed r²SCAN's binding by 0.025 eV (3%) on average, and by up to 0.08 eV (20%) for a charged dopant in GaAs. In 5, a longer line changed it by 0.016 eV (1%) on average. In 29 random cases, two searches from different seeds, one twice as wide and neither with exchanges of atoms, gave main values within 0.05 eV in 25. For a vacancy and an interstitial in SiC they differed by 0.6 and 0.7 eV (19 and 66%). In 6 cases the energy at some charge differed by over 0.1 eV, so the other charges and the levels are less sure. On 67 bindings in 14 semiconductors, r²SCAN in VASP differed by 0.024 eV (2%) on average, and at most by 0.18 eV (43%), for Cu in InP. That leaves out five in which VASP ended in another spin state, and those in which it gave no value. In 58 tests of r²SCAN, PBEsol and RPBE on small cells, these settings gave forces within 0.5% of those at 600 eV with the default cores.", "charge": {"at_the_core": 0, "in_the_perfect_crystal": 1}, "binding_energy_eV": {"r²SCAN": 0.67, "HSE06": 0.56, "dielectric-dependent r²SCAN hybrid": 0.69}, "agreement": "All find attraction. They span 0.13 eV, or 20% of their mean size.", "by_charge": {"+3": {"r²SCAN at the core": "leaves holes in a band", "r²SCAN in the perfect crystal": "leaves holes in a band"}, "+1": {"r²SCAN at the core": "6 As + 4 Ga at 2.71–3.24 Å, 0.0 μB", "r²SCAN in the perfect crystal": "4 As + 6 Ga at 2.50–2.90 Å, 0.0 μB", "binding_eV": {"r²SCAN": 0.51, "HSE06": 0.5}}, "0": {"r²SCAN at the core": "4 As + 4 Ga at 2.65–3.24 Å, 1.0 μB", "r²SCAN in the perfect crystal": "leaves electrons in a band"}, "−1": {"r²SCAN at the core": "4 As + 2 Ga at 2.55–3.10 Å, 0.0 μB", "r²SCAN in the perfect crystal": "leaves electrons in a band"}, "−3": {"r²SCAN at the core": "changes the other dislocation's bonds, probably by passing carriers to it", "r²SCAN in the perfect crystal": "not calculated"}}, "charge_levels": {"about": "Transitions between the charges that count, in eV above the perfect crystal's valence edge, so with no shallow, hydrogen-like ones. HSE06 has only the charges that r²SCAN makes stable in or near its gap, at the core or in the crystal. The core's are given only within the window in which the clean core stays neutral, as judged by the clean array's bands and by opening a bond to trap two carriers. Here it's narrowed by a deeper trap, which separate runs found by relaxing a guest's charged form without the guest.", "r²SCAN": {"crystal's_gap": 0.96, "in_the_perfect_crystal": "none found", "window": [0.14, 0.79], "at_the_core": {"+1/0": 0.32, "0/−1": 0.58}, "binding_eV_with_the_Fermi_level_at_the_window's_ends": [0.51, 1.19]}, "HSE06": {"crystal's_gap": 1.36, "in_the_perfect_crystal": "none found", "window": [0.17, 1.1], "at_the_core": {"+1/0": 0.62, "0/−1": 0.78}, "binding_eV_with_the_Fermi_level_at_the_window's_ends": [0.5, 1.3]}}, "by_place": {"about": "r²SCAN's binding at each unlike place that it relaxed, with the charge +1 there and in the perfect crystal.", "columns": ["x from the core's middle (Å)", "y", "the clean site's volume (% over the crystal's)", "nearest atoms", "binding (eV)"], "rows": [[-1.4, 1.0, 5.4, "6 As + 4 Ga at 2.71–3.24 Å", 0.51], [0.0, 1.8, 4.1, "5 As + 3 Ga at 2.57–3.00 Å", 0.35], [-0.5, -1.6, 3.7, "3 As + 5 Ga at 2.66–2.93 Å", 0.05]]}, "structures_in_r²SCAN": {"about": "Of the main states. Atoms are given in Å from the guest, with z along the line, and at the core y normal to {111}. The crystal's nearest neighbours are 2.45 Å apart. An interstitial's clean site is the six nearest atoms of the clean cell. A Löwdin charge depends on its basis, and suits only a comparison of the two places.", "clean_core": {"period_ang": 8.02, "in_8.02_ang_of_line": {"rings_of_3_4_5_or_7_atoms": {"5": 4, "7": 8}, "atoms_without_their_four_usual_neighbours": {"As bonded to 1 As and 3 Ga": 2, "Ga bonded to 3 As and 1 Ga": 2}}, "shortest_and_longest_bonds_ang": {"Ga–As": [2.39, 2.62], "As–As": [2.59, 2.59], "Ga–Ga": [2.61, 2.61]}, "least_and_greatest_bond_angle_deg": [91, 127]}, "at_the_core": {"ang_from_the_core's_middle": 1.4, "clean_site's_Voronoi_volume_percent_over_the_crystal's": 5.4, "electron's_potential_energy_at_the_clean_site_over_the_far_atoms'_eV": -0.0, "nearest_atoms": "4 As + 4 Ga at 2.65–3.24 Å", "host_atoms_that_moved_over_0.3_bonds": 0, "Lowdin_charge_e": 0.75, "moment_added_to_the_cell_muB": 1.0, "guest's_Hirshfeld_moment_muB": 0.01, "atoms": ["Li 0.00 0.00 0.00", "As 1.77 -1.19 1.58", "As 1.72 -1.26 -1.58", "As -1.96 -0.95 -1.73", "As 0.21 2.18 1.72", "Ga 0.10 -0.16 2.98", "Ga 0.19 -0.03 -2.98", "Ga -3.20 -0.16 0.25", "Ga -0.97 3.08 -0.26", "As -2.11 -1.02 2.37", "As 0.21 2.35 -2.37", "As -3.28 2.29 -0.02", "Ga -1.91 -3.40 -1.17", "Ga 2.51 2.98 1.17", "Ga 3.93 -0.30 -1.57", "Ga 1.65 -3.60 1.57"]}, "in_the_perfect_crystal": {"nearest_atoms": "4 As + 6 Ga at 2.50–2.90 Å", "host_atoms_that_moved_over_0.3_bonds": 0, "Lowdin_charge_e": 0.76, "moment_added_to_the_cell_muB": 0.0, "charge_correction_eV": 0.06, "atoms": ["Li 0.00 0.00 0.00", "As 0.00 -2.50 0.00", "As -1.18 0.84 -2.04", "As 2.36 0.84 0.00", "As -1.18 0.84 2.04", "Ga 2.36 -1.67 0.00", "Ga -1.18 -1.67 -2.04", "Ga 1.18 1.67 -2.04", "Ga -1.18 -1.67 2.04", "Ga 1.18 1.67 2.05", "Ga -2.36 1.67 0.00"]}}, "run_times": ["r²SCAN relaxation of the host alone in the dipole's cell, with a search for lower electronic states, in our DFT code (576 atoms): 50 s on one H100.", "a search of a defect's sites and shapes, with the learned potential PET-MAD, 2 runs (576 atoms): 301 to 350 s each on 16 vCPUs (AMD EPYC, Intel Xeon).", "r²SCAN relaxation of the defect in the dipole's cell, with a search for lower electronic states, in our DFT code, 12 runs (577 atoms): 47 to 334 s each on one H100.", "relaxations with a learned potential, and not DFT, 13 runs (577 atoms): 4 to 36 s each on one shared H100.", "HSE06 single point of the defect in the dipole's cell, with a search for lower electronic states, in our DFT code, 3 runs (577 atoms): 99 to 107 s each on one H100.", "HSE06 single point of the host alone in the dipole's cell, with a search for lower electronic states, in our DFT code (576 atoms): 85 s on one H200.", "r²SCAN relaxation of carriers that the clean core traps, in the dipole's cell, with a search for lower electronic states, in our DFT code, 3 runs (576 atoms): 52 to 392 s each on one H200.", "HSE06 single point of carriers that the clean core traps, in the dipole's cell, with a search for lower electronic states, in our DFT code, 2 runs (576 atoms): 87 to 94 s each on one H200.", "r²SCAN relaxation of carriers that the clean core traps, in the dipole's cell, with a search for lower electronic states, in our DFT code (576 atoms): 57 s on one H100.", "dielectric-dependent r²SCAN hybrid single point of the defect in the dipole's cell, with a search for lower electronic states, in our DFT code (577 atoms): 136 s on one H100.", "dielectric-dependent r²SCAN hybrid single point of the host alone in the dipole's cell, with a search for lower electronic states, in our DFT code (576 atoms): 117 s on one H200.", "r²SCAN relaxation of the host alone in the perfect supercell, with a search for lower electronic states, in our DFT code (576 atoms): 41 s on one H100.", "r²SCAN relaxation of the defect in the perfect supercell, with a search for lower electronic states, in our DFT code, 6 runs (577 atoms): 44 to 96 s each on one H100.", "HSE06 single point of the defect in the perfect supercell, with a search for lower electronic states, in our DFT code (577 atoms): 100 s on one H100.", "HSE06 single point of the host alone in the perfect supercell, with a search for lower electronic states, in our DFT code (576 atoms): 87 s on one H200.", "dielectric-dependent r²SCAN hybrid single point of the defect in the perfect supercell, with a search for lower electronic states, in our DFT code (577 atoms): 126 s on one H100.", "dielectric-dependent r²SCAN hybrid single point of the host alone in the perfect supercell, with a search for lower electronic states, in our DFT code (576 atoms): 114 s on one H200."]}